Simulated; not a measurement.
{"formula": "SrMoN3", "space_group": "P1", "property": "point defect", "of": {"defect": "O on N's site", "site": ["N", "1a", 0.0642, 0.1056, 0.4229]}, "method": {"name": "r²SCAN supercell at one k-point, searched from several starting structures in PBEsol, corrected for its size, and set against HSE06's band edges", "program": "VASP 6.6.1, with our DFT code for the band edges and the permittivity, and pydefect 0.10.1 for the correction"}, "caution": "Some of these results are doubtful; see the notes after them.", "structure": {"cell": {"a": 3.665, "b": 6.319, "c": 6.616, "alpha": 109.94, "beta": 96.42, "gamma": 90.7}, "sites": [["Sr", "1a", 0, 0, 0], ["Sr", "1a", 0.0637, 0.5366, 0.4672], ["Mo", "1a", 0.4763, 0.5125, 0.984], ["Mo", "1a", 0.5392, 0.037, 0.4802], ["N", "1a", 0.0642, 0.1056, 0.4229], ["N", "1a", 0.5127, 0.337, 0.1422], ["N", "1a", 0.5221, 0.8096, 0.1673], ["N", "1a", 0.5531, 0.8701, 0.6455], ["N", "1a", 0.6517, 0.3822, 0.6819], ["N", "1a", 0.9462, 0.4907, 0.8427]], "relaxed_in": "r²SCAN", "starting_structure": "a calculated one from the Alexandria database"}, "values": {"host_band_gap_eV": 1.42, "stable_charges": [1, 0], "further_charges_may_be_stable": true, "transition_levels": [{"charges": "+1/0", "above_valence_band_eV": null, "below_conduction_band_eV": null}], "formation_energy_with_fermi_level_at_valence_band_top_eV": {"+1": -1.01, "0": null, "-1": 1.45}, "formation_energy_with_fermi_level_in_mid_gap_eV": -0.3, "growth_for_these_energies": {"chemical_potentials_from_elements_at_0_K_eV": {"O": -3.33, "N": 0.0}, "in_equilibrium_with": ["the phases into which the crystal would decompose, in its place", "solid Sr₂Mo₂N₅ (structure by analogy)", "solid SrMoO₂N from our own calculations"]}, "unpaired_electrons": {"+1": 0, "0": 1}}, "ground_state": {"method": "r²SCAN", "program": "our DFT code", "energy_above_hull_meV_per_atom": 54, "magnetic_order": "none"}, "notes_on_the_results": {"notes": ["Charges from +1 to −1 were calculated, in a supercell of 60 atoms whose images lie 9.7 Å apart. There, at one mean-value k-point, away from Γ, VASP relaxed twelve defect structures with PBEsol, and then, with r²SCAN, the best at each charge that the defect held. A relaxation stops, often at its first step in the second functional, once it is predicted to gain under 4 meV more in the first or 8 meV in the second, and that gain is counted. One that runs out of steps may have up to 50 meV left. The size correction (after Kumagai and Oba) uses a static permittivity of 13 to 22 by axis. Of three sites it is on the one that is lowest at a charge of +1, by 0.23 and 1.65 eV in PBEsol. Its other charges were started only there, and on another site its levels may differ. Of the six sites that N has, only three were calculated.", "Aligned by the mean electrostatic potential, HSE06's valence-band top lies 0.44 eV below r²SCAN's, and its conduction-band bottom 0.15 eV above r²SCAN's, whose gap is 0.84 eV with the supercell's settings. Unless it is said below, a deep level stays put while those edges move, so its depth changes by that edge's shift.", "It isn't known whether the defect can turn negative.", "At a charge of +1, it has 2 Mo at 1.91 to 2.12 Å, where N had 2 Mo at 1.83 to 2.07 Å. At a charge of 0 the defect has the localised electron. 26% of its orbital is on one Mo, with 45% in all on four more Mo, up to 4.7 Å away. The first Mo's 5 bonds to N, of 1.74 to 2.16 Å, change by between −0.04 and +0.05 Å.", "By these energies the crystal can't form from N₂ at 1000 K and 1 bar (−1.03 eV for N), so, of the growths that its competing phases allow, the one that needs the least of that gas is taken, whether or not it is the best. These energies put the crystal 53 meV per atom above its competing phases of other formulas, so it is taken as level with them, which narrows the chemical potentials' range or fixes them.", "The following capture's numbers are only for information, and aren't settled, since the energy of one of its two charges isn't. At a charge of 0 the defect can capture a hole from the valence-band top, which frees 0.92 eV. The atoms then move, by 1.6 amu^½ Å in mass-weighted distance, and give 0.27 eV to phonons, so the emission peaks at 0.66 eV. Of that relaxation, 0.11 eV is the correction for the cell's size, mostly for the ions' polarisation beyond it. The motion and its forces are only those within the cell. By the forces that set off that motion, the phonons' mean energy is 55 meV, and so the Huang–Rhys factor is 4.8. That makes the band 0.28 eV wide at half its height in the cold, and 0.32 eV at 300 K. The two states' parabolas cross 0.41 eV up, which is the classical barrier to capture without light. Any error in HSE06's gap passes into these energies.", "At a charge of −1 the extra electrons spread widely from each of the search's usual starting structures that settled in PBEsol, whose conduction band lies too low. So four distorted starting structures were relaxed again at a k-point where that band lies 0.19 eV higher. None gave a settled structure with those electrons localised in the gap. A DX centre isn't ruled out.", "At a charge of 0 the electron is loosely trapped. In our tests such ones came out up to 1.1 eV deeper than in HSE06, so that charge's energy and levels aren't settled.", "These numbers aren't settled, and are only for information. With the Fermi level at the valence-band top, the formation energy came out at −0.09 eV at a charge of 0. A localised carrier's energy is from an orbital of the distorted cell without it, and moves with its band edge from r²SCAN to HSE06. Counted from the valence-band top, the runs put the level (+1/0) at 0.92 eV.", "With the Fermi level less than 1.01 eV above the valence-band top its energy is below zero, so it would form until it had pushed the Fermi level back. No growth is in equilibrium with so unstable a crystal. Its own atoms' chemical potentials are on average 0.05 eV higher than those that are used, and one element's may be many times that, which would shift the formation energies, but not the levels.", "At a charge of −1, where it isn't stable, the last carriers may be the band's own, which only so small a cell holds near the defect. Only the nearest neighbours are listed, so longer bonds may be left out.", "The remaining notes are on the crystal's structure and ground state.", "Learned potentials relaxed some other structures of this formula and put them higher, and DFT didn't calculate them, so one may still be lower.", "At its size, the gap in r²SCAN is typically 20 to 40% too narrow, by our tests, and can be under half the real one."], "on_the_method": {"known_error": "Twenty donors' levels were 0.15 eV from measured ones on average, but the seven deeper than 0.1 eV were 0.4 off and the worst 1.4; formation energies were 0.5 eV off for Schottky and Frenkel pairs, nearly all in halides, and a like calculation of neutral oxygen vacancies was 0.8 eV off."}}, "run_times": {"this_property": ["Our DFT code, r²SCAN single point (10 atoms, 60 k-points): 8 s on 4 vCPUs (AMD EPYC).", "Our DFT code, HSE06 single point with band energies (10 atoms, 128 k-points, bands at 4 k-points): 2.5 min on 16 vCPUs (AMD EPYC).", "Our DFT code, r²SCAN single point with band energies (10 atoms, 128 k-points, bands at 4 k-points): 14 s on 4 vCPUs (AMD EPYC).", "Our DFT code, r²SCAN DFPT Γ-point phonons, permittivity and Born charges with their ground state (10 atoms, 180 k-points, further k-points of its own for the field's response): 71 s on 16 vCPUs (AMD EPYC).", "pydefect, finite-size charge corrections, 18 runs: 2 to 3 s each on 4 vCPUs, summing to 41 s.", "Its runs, timed or not, include those on the perfect crystal, and any on an element, but not those behind its hull of competing phases."]}}